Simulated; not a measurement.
{"formula": "BP", "space_group": "F-43m", "property": "a dopant's or impurity's charge states, levels and formation energy", "of": {"defect": "interstitial Co"}, "series": ["Guests between the atoms in BP (F-43m)", "Co between the atoms in different crystals"], "results": {"r²SCAN": {"method": {"name": "r²SCAN supercell at one k-point, searched from several starting structures in PBEsol, corrected for its size, and set against HSE06's band edges, with the energies of the states that are stable or nearly so from a larger supercell of 128 atoms at four k-points", "program": "VASP 6.6.1 for the supercells and the alignment of the band edges, and our DFT code for the host's permittivities, gap in HSE06 and competing phases, with our own scripts for the search, the relaxations and the size correction", "known_error": "As it's run here, against 10 measured levels of interstitials (all in Si or Ge), this method was 0.08 eV off on average, or 7% of the gap (18% at worst), where guessing mid-gap is 27% off. Any that it didn't find in the gap (2) count as at its edge. That passed our mark. The tests of the method as it's run here weren't blind: the calculation, and our rules for which values count, were refined after results on those cases had been seen, though nothing was fitted to them. Formation energies were checked only for 8 interstitial 3d metals in Si, and were 0.43 eV (16%) from measured ones on average, and mostly too low.", "formation_energies": "They are VASP's, all lowered by 0.02 eV, which is our DFT code's difference from it on single points at a charge of 0, each with its own elements. That is because VASP's PAW files here are lighter."}, "values": {"host_band_gap_in_HSE06_eV": 1.96, "stable_charges": [1, 0, -1], "transition_levels": [{"charges": "+1/0", "above_valence_band_eV": 0.97, "below_conduction_band_eV": 0.99}, {"charges": "0/-1", "above_valence_band_eV": 1.53, "below_conduction_band_eV": 0.43}], "formation_energy_with_fermi_level_at_valence_band_top_eV": {"+1": 2.67, "0": 3.65, "-1": 5.17}, "formation_energy_with_fermi_level_in_mid_gap_eV": 3.65, "growth_for_these_energies": {"favours_the_defect": "most", "chemical_potentials_from_elements_at_0_K_eV": {"Co": -0.36}, "in_equilibrium_with": ["solid B₆P from the Materials Project", "solid Co₂P (structure by analogy)"]}, "unpaired_electrons": {"+1": 2, "0": 1, "-1": 0}, "capture_of_a_carrier": {"charge_before": 1, "captures": "electron", "zero_phonon_line_eV": 0.99, "relaxation_energy_eV": 0.08, "mean_phonon_energy_meV": null, "huang_rhys_factor": null, "classical_barrier_to_nonradiative_capture_eV": null, "emission_peak_if_radiative_eV": 0.91, "emission_width_at_300_K_eV": 0.15}}, "bader_charges": {"method": "Bader's partition of r²SCAN's density in our DFT code, on VASP's structures and spins, in units of e. They are usually much smaller than formal charges.", "by_the_cell's_charge": {"+1": {"guest": 0.47, "nearest_neighbours": [{"element": "B", "count": 4, "mean_charge": 0.42, "in_the_perfect_crystal": 0.67}, {"element": "P", "count": 6, "mean_charge": -0.7, "in_the_perfect_crystal": -0.67}]}, "0": {"guest": 0.28, "nearest_neighbours": [{"element": "B", "count": 4, "mean_charge": 0.45, "in_the_perfect_crystal": 0.67}, {"element": "P", "count": 6, "mean_charge": -0.65, "in_the_perfect_crystal": -0.67}]}, "−1": {"guest": 0.12, "nearest_neighbours": [{"element": "B", "count": 4, "mean_charge": 0.48, "in_the_perfect_crystal": 0.67}, {"element": "P", "count": 6, "mean_charge": -0.61, "in_the_perfect_crystal": -0.67}]}}}, "second_code": {"method": "Our DFT code repeated the stable states in r²SCAN as single points on VASP's structures and spins, with its own PAW files and its own energies of the elements. It then searched each for a lower electronic state, with the spin free and the atoms held. The structures, the band edges, any change in a larger supercell and any hydrogen-like estimate are taken from the first calculation, so those aren't checked.", "levels_above_valence_band": {"(+1/0)": {"VASP_eV": 0.97, "dft_eV": 0.97, "difference_as_percent_of_the_gap": -0.1}, "(0/−1)": {"VASP_eV": 1.53, "dft_eV": 1.52, "difference_as_percent_of_the_gap": -0.2}}, "formation_energy_from_the_elements_in_mid_gap": {"VASP_eV": 3.31, "dft_eV": 3.29, "difference_as_percent": -0.5}, "search_by_charge": {"+1": "It found no state more than 0.05 eV lower.", "0": "It found no state more than 0.05 eV lower.", "−1": "It found no state more than 0.05 eV lower."}}, "g0w0": {"method": "Our DFT code ran G₀W₀ from r²SCAN, without spin–orbit coupling, on the host's own cell, with a k-mesh of 5×5×5, and on the defect's closed shells, with the supercell's 54 sites and one k-point. A closed shell's quasiparticle gives the level with the atoms held, and our own code corrects that for the cell's size, taking its charge as a point. VASP's energy of the relaxation that follows is added where an electron leaves, and subtracted where one arrives. A level that takes several electrons at once is the mean of its steps. These levels weren't converged in the cell's size or checked against measurements, and a d or f level can depend strongly on the functional from which G₀W₀ starts.", "host's_gap_eV": 2.16, "levels": {"(0/−1)": {"r²SCAN's_level_as_percent_of_HSE06's_gap": 78, "G₀W₀'s_level_above_its_valence_band_eV": 1.63, "as_percent_of_its_gap": 76, "steps": [{"from_charge": -1, "to_charge": 0, "G₀W₀'s_level_with_the_atoms_held_eV": 1.63, "r²SCAN's_relaxation_energy_eV": 0.06, "change_in_a_larger_supercell_eV": -0.06}]}}}}, "HSE06": {"method": {"name": "HSE06 supercell at one k-point, with the atoms relaxed from where r²SCAN left them after a search in PBEsol, and corrected for its size, with r²SCAN's changes of energy in a larger supercell of 128 atoms at four k-points", "program": "Our DFT code, after the semilocal runs in VASP 6.6.1, with our own scripts for the search, the relaxations and the size correction", "known_error": "As it's run here, against 9 measured levels of interstitials (all in Si or Ge), this method was 0.13 eV off on average, or 12% of the gap (28% at worst), where guessing mid-gap is 26% off. Any that it didn't find in the gap (2) count as at its edge. That missed our pass mark, since it lacked over a fifth of the levels. It gave no value for 1 more. The tests of the method as it's run here weren't blind: the calculation, and our rules for which values count, were refined after results on those cases had been seen, though nothing was fitted to them."}, "values": {"host_band_gap_eV": 1.96, "stable_charges": [1, 0, -1], "transition_levels": [{"charges": "+1/0", "above_valence_band_eV": 1.16, "below_conduction_band_eV": 0.8}, {"charges": "0/-1", "above_valence_band_eV": 1.86, "below_conduction_band_eV": 0.1}], "capture_of_a_carrier": {"check_of_the_relaxation_energy": {"method": "r²SCAN in VASP, on its own structures, corrected for each cell's size", "in_the_first_supercell_at_one_k_point_eV": 0.09, "in_128_atoms_with_four_k_points_eV": 0.07}, "charge_before": 0, "captures": "hole", "zero_phonon_line_eV": 1.16, "relaxation_energy_eV": 0.08, "mean_phonon_energy_meV": null, "huang_rhys_factor": null, "classical_barrier_to_nonradiative_capture_eV": null, "emission_peak_if_radiative_eV": 1.09, "emission_width_at_300_K_eV": 0.15}}}, "DD-RSH-CAM": {"method": {"name": "DD-RSH-CAM supercell at one k-point, with the atoms relaxed from where r²SCAN left them after a search in PBEsol, and corrected for its size, with r²SCAN's changes of energy in a larger supercell of 128 atoms at four k-points", "program": "Our DFT code, after the semilocal runs in VASP 6.6.1, with our own scripts for the search, the relaxations and the size correction", "known_error": "As it's run here, against 9 measured levels of interstitials (all in Si or Ge), this method was 0.23 eV off on average, or 20% of the gap (54% at worst), and mostly too high, where guessing mid-gap is 26% off. Any that it didn't find in the gap (2) count as at its edge. That missed our pass mark, since it lacked over a fifth of the levels. It gave no value for 1 more. The tests of the method as it's run here weren't blind: the calculation, and our rules for which values count, were refined after results on those cases had been seen, though nothing was fitted to them."}, "values": {"host_band_gap_eV": 1.95, "stable_charges": [1, 0], "further_charges_may_be_stable": true, "transition_levels": [{"charges": "+1/0", "above_valence_band_eV": null, "below_conduction_band_eV": null}]}}}, "formation_energy_from_the_elements_in_mid_gap": {"about": "The guest comes from its element at 0 K, and any atom that it replaces returns to its own, so no compound limits their chemical potentials. The Fermi level is in the middle of HSE06's gap, and each method has its own lowest charge there. The elements have r²SCAN's structures and magnetic orders in each method, but for weak moments and moves worth under 0.05 eV, and any change that r²SCAN found in a larger supercell is added in each. Unless it's noted otherwise, the r²SCAN and rev-vdW-DF2 values are VASP's, shifted by our DFT code's difference from it on single points in r²SCAN. The HSE06 value comes from the same code and supercells as its levels, with no dispersion forces. The rev-vdW-DF2 value comes from single points in VASP on r²SCAN's structures and spins, at each charge within 0.5 eV of the lowest in r²SCAN. HSE06's and rev-vdW-DF2's formation energies haven't been checked against measurements. The charge in mid-gap is 0 in r²SCAN, +1 in HSE06, 0 in rev-vdW-DF2. HSE06's value rests on elemental Co, and a hybrid is poorly suited to a magnetic metal.", "r²SCAN": {"program": "VASP, shifted towards our DFT code", "charge": 0, "energy_eV": 3.29}, "HSE06": {"program": "our DFT code", "charge": 1, "energy_eV": 2.98, "by_charge_with_fermi_level_at_valence_band_top_eV": {"+1": 2.0, "0": 3.17, "−1": 5.03}}, "rev-vdW-DF2": {"program": "VASP, shifted towards our DFT code", "charge": 0, "energy_eV": 3.18}, "agreement": {"on_the_sign": "they agree", "spread_eV": 0.31, "spread_as_percent_of_the_mean_size": 10}}, "explaining_quantities": {"about": "These are for the first supercell, and the charges that came out stable, except those whose energy is only an estimate. Each functional relaxes from the last one's structure, and stops once it's predicted to gain under 8 meV more (16 in r²SCAN, after its first step), so distances may be a few hundredths of an Å off its own minimum, or still the last one's. One k-point can split bonds that should be equal, by as much as 6% for a soft centre in a narrow gap, and so a splitting of that size doesn't show a real distortion. A guest's move off its site may be false too. Orbitals are Kohn–Sham ones at the supercell's one k-point, which misses the band edges, and count from that functional's own valence-band top with no correction for the cell's charge, so they aren't transition levels. The nearest atoms needn't all be bonded.", "host_band_edges_on_r²SCAN's_structure_with_the_mean_potentials_aligned": {"r²SCAN": {"valence_band_top_eV": 0.0, "conduction_band_bottom_eV": 1.44}, "HSE06": {"valence_band_top_eV": -0.38, "conduction_band_bottom_eV": 1.58}}, "host_static_permittivity_in_r²SCAN_principal_values": [8.8, 8.8, 8.8], "r²SCAN": {"moments_and_shares": "within VASP's atomic spheres", "by_charge": {"+1": {"nearest_atoms_Å": {"B": [2.03, 2.04, 2.05, 2.05], "P": [2.33, 2.34, 2.34, 2.34, 2.35, 2.36]}, "largest_move_of_a_host_atom_Å": 0.08, "the_cell's_moment_μB": 2, "moment_on_the_guest_μB": 1.45, "highest_filled_orbital": {"eV": -0.26, "percent_on_the_guest": 11}, "lowest_empty_orbital": {"eV": 0.89, "percent_on_the_guest": 71}}, "0": {"no_atom_moved_in_this_functional": true, "nearest_atoms_Å": {"B": [2.03, 2.03, 2.06, 2.06], "P": [2.3, 2.31, 2.31, 2.31, 2.32, 2.34]}, "largest_move_of_a_host_atom_Å": 0.09, "the_cell's_moment_μB": 1, "moment_on_the_guest_μB": 0.81, "highest_filled_orbital": {"eV": 0.68, "percent_on_the_guest": 69}, "lowest_empty_orbital": {"eV": 1.15, "percent_on_the_guest": 69}}, "-1": {"no_atom_moved_in_this_functional": true, "nearest_atoms_Å": {"B": [2.02, 2.03, 2.08, 2.08], "P": [2.24, 2.29, 2.3, 2.3, 2.31, 2.36]}, "largest_move_of_a_host_atom_Å": 0.1, "the_cell's_moment_μB": 0, "highest_filled_orbital": {"eV": 0.83, "percent_on_the_guest": 66}, "lowest_empty_orbital": {"eV": 2.11, "percent_on_the_guest": 11}}}}, "HSE06": {"moments_and_shares": "Hirshfeld's and Voronoi's, in our DFT code", "by_charge": {"+1": {"no_atom_moved_in_this_functional": true, "nearest_atoms_Å": {"B": [2.03, 2.04, 2.05, 2.05], "P": [2.33, 2.34, 2.34, 2.34, 2.35, 2.36]}, "largest_move_of_a_host_atom_Å": 0.08, "the_cell's_moment_μB": 2, "moment_on_the_guest_μB": 1.57, "highest_filled_orbital": {"eV": -0.37, "percent_on_the_guest": 8}, "lowest_empty_orbital": {"eV": 2.05, "percent_on_the_guest": 36}}, "0": {"nearest_atoms_Å": {"B": [2.02, 2.02, 2.05, 2.06], "P": [2.29, 2.32, 2.33, 2.34, 2.34, 2.35]}, "largest_move_of_a_host_atom_Å": 0.08, "the_cell's_moment_μB": 1, "moment_on_the_guest_μB": 0.91, "highest_filled_orbital": {"eV": 0.49, "percent_on_the_guest": 47}, "lowest_empty_orbital": {"eV": 2.47, "percent_on_the_guest": 23}}, "-1": {"nearest_atoms_Å": {"B": [2.01, 2.01, 2.07, 2.08], "P": [2.23, 2.28, 2.3, 2.3, 2.31, 2.36]}, "largest_move_of_a_host_atom_Å": 0.09, "the_cell's_moment_μB": 0, "highest_filled_orbital": {"eV": 0.67, "percent_on_the_guest": 45}, "lowest_empty_orbital": {"eV": 2.65, "percent_on_the_guest": 3}}}}, "DD-RSH-CAM": {"moments_and_shares": "Hirshfeld's and Voronoi's, in our DFT code", "by_charge": {"+1": {"is_settled": false, "nearest_atoms_Å": {"B": [2.04, 2.04, 2.05, 2.05], "P": [2.35, 2.36, 2.36, 2.36, 2.36, 2.38]}, "largest_move_of_a_host_atom_Å": 0.09, "the_cell's_moment_μB": 2, "moment_on_the_guest_μB": 1.81, "highest_filled_orbital": {"eV": -0.37, "percent_on_the_guest": 6}, "lowest_empty_orbital": {"eV": 2.44, "percent_on_the_guest": 5}}}}}, "structure": {"host": {"relaxed_in": "r²SCAN", "relaxed_by": "our DFT code", "cell": {"a": 4.536}, "sites": [["B", "4a", 0, 0, 0], ["P", "4c", 0.25, 0.25, 0.25]], "starting_structure": "a measured one from the Crystallography Open Database"}, "defect_in_r²SCAN": {"supercell_vectors_Å": [[-6.804, 0.0, 6.804], [0.0, 6.804, 6.804], [-6.804, 6.804, 0.0]], "the_16_nearest_atoms_from_the_guest_by_charge_Å": {"+1": [["B", -1.18, 1.18, -1.16], ["B", 1.18, -1.19, -1.16], ["B", 1.17, 1.17, 1.2], ["B", -1.17, -1.18, 1.2], ["P", 0.0, -0.01, -2.33], ["P", 2.34, -0.01, 0.02], ["P", -2.34, 0.0, 0.02], ["P", -0.01, 2.34, 0.02], ["P", 0.0, -2.35, 0.02], ["P", 0.0, -0.01, 2.36], ["B", 1.15, 1.14, -3.39], ["B", -1.15, -1.15, -3.39], ["B", 3.41, 1.14, -1.13], ["B", 1.15, 3.41, -1.13], ["B", -3.41, -1.15, -1.13], ["B", -1.15, -3.42, -1.13]], "0": [["B", -1.17, 1.18, -1.16], ["B", 1.17, -1.19, -1.16], ["B", 1.17, 1.17, 1.23], ["B", -1.17, -1.18, 1.23], ["P", 0.0, 0.0, -2.3], ["P", 2.31, 0.0, 0.02], ["P", -2.31, 0.0, 0.02], ["P", 0.0, 2.31, 0.02], ["P", 0.0, -2.32, 0.02], ["P", 0.0, 0.0, 2.34], ["B", 1.14, 1.14, -3.39], ["B", -1.14, -1.14, -3.39], ["B", 3.4, 1.14, -1.12], ["B", 1.14, 3.4, -1.12], ["B", -3.4, -1.15, -1.12], ["B", -1.14, -3.41, -1.12]], "-1": [["B", -1.18, 1.21, -1.1], ["B", 1.21, -1.2, -1.1], ["B", -1.15, -1.17, 1.27], ["B", 1.18, 1.17, 1.26], ["P", 0.01, 0.0, -2.24], ["P", -2.29, 0.01, 0.06], ["P", 0.02, -2.3, 0.06], ["P", 0.0, 2.3, 0.06], ["P", 2.31, -0.01, 0.06], ["P", 0.01, 0.0, 2.36], ["B", -1.12, -1.13, -3.33], ["B", 1.15, 1.14, -3.33], ["B", -3.39, -1.13, -1.06], ["B", -1.12, -3.4, -1.06], ["B", 1.15, 3.41, -1.06], ["B", 3.41, 1.13, -1.06]]}}}, "notes": {"on all the methods": ["Charges from +3 to −1 were calculated, in a supercell of 54 atoms whose images lie 9.6 Å apart. There, at one mean-value k-point, away from Γ, VASP relaxed 61 defect structures with PBEsol, and then, with r²SCAN, the best at each charge that the defect held. A relaxation stops, often at its first step in the second functional, once it is predicted to gain under 4 meV more in the first or 8 meV in the second (16 after its first step), and that gain is counted. One that runs out of steps may have up to 50 meV left. The size correction (after Kumagai and Oba) uses a static permittivity of 8.8. Of the structures in PBEsol, 36 began from random places, at charges of +1, 0 and −1. Where PBEsol left other forms near the best there, the lowest few were relaxed in r²SCAN too. That stage found no clearly lower state that is counted.", "Only its likeliest places and some random ones were calculated, so a lower one may have been missed.", "A guest that takes a host atom's site, and leaves that atom between the others, can count as this defect too, but the search often misses such forms. The values aren't compared with those of the two as separate defects, which may cost less.", "Only the nearest neighbours are listed, so longer bonds may be left out.", "Every value leaves out spin–orbit coupling, which in r²SCAN hardly changes the host's gap.", "The host was relaxed with its symmetry kept. On a coarser k-mesh that both codes took, VASP's gap with the supercell's PAW files differs from our DFT code's in HSE06 by −0.009 eV (−0.5%), and in DD-RSH-CAM by +0.012 eV (+0.6%).", "DD-RSH-CAM's share of exact exchange comes from the electronic permittivity in r²SCAN, and wasn't made self-consistent. Fitted to the screening in the random-phase approximation on r²SCAN's bands, its inverse range is 1.42 Å⁻¹.", "The search can still miss a lower structure. In 91 settled defects of a random sample, twelve further random starting structures at each charge that they held lowered the least energy at some Fermi level by over 0.1 eV in 11, in r²SCAN's first supercell. The median of those falls was 0.4 eV (17% of the gap), and the largest 1.9 eV. Counting unstable charges too, 27 of 424 states fell by over 0.1 eV. This record's values include no such further random structures.", "To scale any error here, 0.1 eV is 5.1% of this crystal's gap in HSE06. The tests and other runs of ours that the methods' notes cite mostly used earlier builds of the programs."], "on r²SCAN": ["Aligned by the mean electrostatic potential, HSE06's valence-band top lies 0.38 eV below r²SCAN's, and its conduction-band bottom 0.14 eV above r²SCAN's, whose gap is 1.44 eV with the supercell's settings. Unless it is said below, a deep level stays put while those edges move, so its depth changes by that edge's shift.", "With r²SCAN, VASP also relaxed the states that are stable or nearly so in a larger supercell, of 128 atoms whose images lie 12.8 Å apart, and corrected them likewise. That changed their energies by −0.05 eV at +1, −0.01 eV at 0 and −0.07 eV at −1. In that cell they and the perfect crystal were last relaxed with four k-points in place of one, which by itself changed their energies by up to 0.02 eV. The results include those changes, while the structures and the relaxation that follows a capture are the first cell's. Any other charge takes the change of the nearest one that was repeated. Counting from the valence-band top, the first cell alone gave (+1/0) at 0.94 eV; (0/−1) at 1.59 eV.", "At a charge of +1, with two unpaired electrons and 78% of the atoms' spin on one Co, it has 4 B at 2.04 Å and 6 P at 2.33 to 2.36 Å. At a charge of 0, with one unpaired electron and 79% of the atoms' spin on one Co, it has 4 B at 2.03 to 2.06 Å and 6 P at 2.30 to 2.34 Å. At a charge of −1, it has 4 B at 2.02 to 2.08 Å and 6 P at 2.24 to 2.36 Å.", "From its element at 0 K, whatever else that would form, it costs 0.36 eV less.", "At a charge of +1 the defect can capture an electron from the conduction-band bottom, which frees 0.99 eV. The atoms then move, by 0.5 amu^½ Å in mass-weighted distance, and give 0.08 eV to phonons, so the emission peaks at 0.91 eV. They relax too little within the cell for the phonons' energy to be told from noise, but by a classical estimate the band is 0.15 eV wide at half its height at 300 K. As it came, that energy is 69 meV, for a Huang–Rhys factor of 1.2, which is only for information. The two states' parabolas cross 2.6 eV up, which is the classical barrier to capture without light. Any error in HSE06's gap passes into these energies. This isn't the light of a transition within Co's own d or f shells, which wasn't calculated. With so little relaxation the barrier can't be told from noise either. In our tests of an earlier version of this method in GaN, emission peaks were 0.15 to 0.9 eV too low, or 4 to 26% of its gap.", "Where Co has a partly filled d or f shell, its levels are less sure, since r²SCAN misplaces such a shell.", "No formation energy is given at a charge of +3, where the spin that lay lowest in PBEsol had some of its charge in a band, so that the one that was kept may be an excited state.", "The chemical potentials rest on energies at 0 K in r²SCAN, by our DFT code, of the elements, the host and any competing phases, each relaxed within its symmetry and searched for lower magnetic states in small cells. Those phases were picked from lists of known and predicted crystals by earlier calculations and learned potentials' estimates, so one may have been missed. Unmeasured cells that seem to be only the host with a little of the guest weren't counted."], "on HSE06": ["Our DFT code then relaxed the perfect cell and five of the defect's structures in HSE06, on the same lattice. The perfect cell's atoms hardly moved. The valence-band top is the perfect cell's highest level, moved by HSE06's step from its k-point to the true top, and the gap of 2.0 eV is HSE06's by our DFT code.", "At each structure's end our DFT code searched for a lower electronic state, with the net spin free. The atoms were held in that search, so it can miss a state that is lower only once they have moved. At a charge of +3 it found a state 0.85 eV lower, with a net moment of 2.0 μB, which isn't counted, since a carrier is in a band or a wide orbital there, which gains too much by exchange with itself in so small a cell.", "With r²SCAN, VASP also relaxed the states that are stable or nearly so in a larger supercell, of 128 atoms whose images lie 12.8 Å apart, and corrected them likewise. That changed their energies by −0.05 eV at +1, −0.01 eV at 0 and −0.07 eV at −1. In that cell they and the perfect crystal were last relaxed with four k-points in place of one, which by itself changed their energies by up to 0.02 eV. HSE06 wasn't run in that cell, and its energies at those charges are given the same changes. Any other charge takes the change of the nearest one that was repeated.", "As the Fermi level rises through the gap, the defect's charge goes from +1 to 0, then −1. (+1/0) lies 1.16 eV above the valence-band top and 0.80 eV below the conduction-band bottom. (0/−1) lies 1.86 eV above the valence-band top and 0.10 eV below the conduction-band bottom.", "Counting from the valence-band top, the study from r²SCAN's energies, in the same gap, has (+1/0) at 0.97 eV; (0/−1) at 1.53 eV.", "At a charge of +1, with two unpaired electrons and 79% of the atoms' spin on one Co, it has 4 B at 2.04 Å and 6 P at 2.33 to 2.36 Å. At a charge of 0, with one unpaired electron and 85% of the atoms' spin on one Co, it has 4 B at 2.02 to 2.06 Å and 6 P at 2.29 to 2.35 Å. At a charge of −1, it has 4 B at 2.01 to 2.08 Å and 6 P at 2.23 to 2.36 Å.", "The defect's own relaxation in HSE06 gained 0.02 eV at +3, 0.00 eV at +1, 0.01 eV at 0 and 0.01 eV at −1.", "At a charge of 0 the defect can capture a hole from the valence-band top, which frees 1.16 eV. The atoms then move, by 0.4 amu^½ Å in mass-weighted distance, and give 0.08 eV to phonons, so the emission peaks at 1.09 eV. They relax too little within the cell for the phonons' energy to be told from noise, but by a classical estimate the band is 0.15 eV wide at half its height at 300 K. As it came, that energy is 67 meV, for a Huang–Rhys factor of 1.1, which is only for information. The two states' parabolas cross 3.9 eV up, which is the classical barrier to capture without light. Any error in HSE06's gap passes into these energies. This isn't the light of a transition within Co's own d or f shells, which wasn't calculated. With so little relaxation the barrier can't be told from noise either. This hybrid's light, as it's calculated here, wasn't checked against measurement.", "Where Co has a partly filled d or f shell, its levels are less sure, since its starting structures and spins come from semilocal functionals, and a hybrid too can misplace such a shell.", "The level (0/−1) lies so near the conduction-band bottom that the charge −1 may not be stable."], "on DD-RSH-CAM": ["Our DFT code then relaxed the perfect cell and five of the defect's structures in DD-RSH-CAM, on the same lattice. The perfect cell's atoms hardly moved. The valence-band top is the perfect cell's highest level, moved by DD-RSH-CAM's step from its k-point to the true top, and the gap of 2.0 eV is DD-RSH-CAM's by our DFT code. DD-RSH-CAM's share of exact exchange falls from 100% at short range to 11% at long range, which is the inverse of the crystal's electronic permittivity, and is half way between at 0.3 Å.", "At each structure's end our DFT code searched for a lower electronic state, with the net spin free. The atoms were held in that search, so it can miss a state that is lower only once they have moved. At a charge of +3 it found a state 1.75 eV lower, with a net moment of 2.0 μB, which isn't counted, since a carrier is in a band or a wide orbital there, which gains too much by exchange with itself in so small a cell. At a charge of −1 it found a state 0.15 eV lower, with a net moment of 0.0 μB, which isn't counted, since a carrier is in a band or a wide orbital there, which gains too much by exchange with itself in so small a cell.", "With r²SCAN, VASP also relaxed the states that are stable or nearly so in a larger supercell, of 128 atoms whose images lie 12.8 Å apart, and corrected them likewise. That changed their energies by −0.05 eV at +1, −0.01 eV at 0 and −0.07 eV at −1. In that cell they and the perfect crystal were last relaxed with four k-points in place of one, which by itself changed their energies by up to 0.02 eV. DD-RSH-CAM wasn't run in that cell, and its energies at those charges are given the same changes. Any other charge takes the change of the nearest one that was repeated.", "As the Fermi level rises through the gap, the defect's charge goes from +1 to 0. (+1/0) isn't settled: at a charge of 0, a further electron may well be held like the one before it, but this method can't show by how much. It isn't known whether the defect can turn negative.", "Counting from the valence-band top, the study from r²SCAN's energies, in HSE06's gap of 2.0 eV, has (+1/0) at 0.97 eV; (0/−1) at 1.53 eV. That puts (+1/0) 0.99 eV and (0/−1) 0.43 eV below HSE06's conduction-band bottom.", "At a charge of +1, with two unpaired electrons and 90% of the atoms' spin on one Co, it has 4 B at 2.04 Å and 6 P at 2.35 to 2.38 Å.", "The defect's own relaxation in DD-RSH-CAM gained 0.06 eV at +3, 0.01 eV at +1, 0.02 eV at 0 and 0.02 eV at −1.", "Where Co has a partly filled d or f shell, its levels are less sure, since its starting structures and spins come from semilocal functionals, and a hybrid too can misplace such a shell.", "These further numbers aren't settled. By DD-RSH-CAM's own states, at +3, +1, 0 and −1, (+1/0) lies 0.06 eV inside the conduction band."]}, "run_times": ["HSE06 single point, with a search for lower states, in our DFT code, 2 runs (54 to 55 atoms): 63 to 92 s each on 8 vCPUs (AMD EPYC).", "HSE06 relaxation, with a search for lower states, in our DFT code, 6 runs (54 to 55 atoms): 27 to 282 s each on 8 vCPUs (AMD EPYC, Intel Xeon).", "HSE06 band edges of the host in our DFT code (2 atoms): 10 s on 16 vCPUs (Intel Xeon).", "DD-RSH-CAM single point, with a search for lower states, in our DFT code (54 atoms): 59 s on 8 vCPUs (AMD EPYC).", "DD-RSH-CAM relaxation, with a search for lower states, in our DFT code, 6 runs (54 to 55 atoms): 34 to 1,171 s each on 8 vCPUs (AMD EPYC).", "DD-RSH-CAM band edges of the host in our DFT code (2 atoms): 12 s on 16 vCPUs (Intel Xeon).", "HSE06 single point of a reference in our DFT code (2 atoms): 239 s on 8 vCPUs (AMD EPYC).", "r²SCAN single point, with a search for lower states, in our DFT code, 4 runs (54 to 55 atoms): 19 to 61 s each on 8 vCPUs (AMD EPYC).", "r²SCAN single point of a reference in our DFT code (2 atoms): 28 s on 8 vCPUs (AMD EPYC).", "G₀W₀ of the host in our DFT code (2 atoms): 6 s on 16 vCPUs (AMD EPYC).", "G₀W₀ of a doped supercell in our DFT code (55 atoms): 21 s on 16 vCPUs (Intel Xeon)."]}